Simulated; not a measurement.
{"formula": "V3Ir", "space_group": "Pm-3n", "property": "surface energy and work function", "of": {"face": "(1 1 1)", "terminations": ["3 V, with Ir at 0.69 Å beneath it as cut", "Ir, with 3 V at 0.69 Å beneath it as cut"]}, "method": {"name": "r²SCAN on a slab", "program": "dft", "known_error": "In our r²SCAN tests, work functions were 0.2 eV too low on average and up to 0.7 (37 faces of 16 crystals), and five elements' mean surface energies within 21% of measurement; compounds' are untested."}, "notes": ["The surface stress is rough: in our test on one face of a metal, it went from 0.8 to 1.9 N/m with the mesh and the thickness.", "The cut breaks 38.3 V–V (2.38 to 2.91 Å) and 30.6 V–Ir (2.66 Å) bonds per nm², for the two new faces together.", "The slab's two sides differ, so its energy and stress are their means, and any pair of numbers is in the order of the terminations.", "The slab is bare and stoichiometric. A learned potential (PET-OMat) chose its cut and starting positions, from which r²SCAN relaxed it, with its middle held. A reconstruction may have been missed, and no other thickness was tried.", "The values leave out spin–orbit coupling."], "caution": "The crystal's structure or ground state is in some doubt; see the notes after the results.", "structure": {"cell": {"a": 4.756}, "sites": [["V", "6c", 0.25, 0, 0.5], ["Ir", "2a", 0, 0, 0]], "relaxed_in": "r²SCAN", "starting_structure": "a measured one from the Crystallography Open Database", "slab": {"atoms": 32, "thickness_A": 11.0, "surface_cell": {"a": 6.73, "b": 6.73, "gamma": 60.0}}}, "values": {"mean_surface_energy_J_per_m2": 3.43, "work_function_eV": [3.91, 4.14], "mean_tensile_surface_stress_averaged_over_directions_N_per_m": 2.9, "outer_atoms_move_out_from_slab_middle_A": [{"V": -0.14}, {"Ir": -0.23}]}, "ground_state": {"method": "r²SCAN", "program": "dft", "energy_above_hull_meV_per_atom": 0, "magnetic_order": "none"}, "notes_on_the_results": {"notes": ["Another cut of this face gives 3.43 J/m².", "The remaining notes are on the crystal's structure and ground state.", "Learned potentials relaxed some other structures of this formula and put them higher, and DFT didn't calculate them, so one may still be lower."]}, "run_times": {"this_property": ["The learned potential PET-OMat, first guess at the structure, which DFT may not use (8 atoms): 10 s on 4 vCPUs (AMD EPYC).", "The learned potential PET-OMat, screening and relaxations of candidate slabs, 3 runs (at most 112 atoms): from 38 s (1 face) to 92 s (8 faces) on 16 vCPUs, summing to 3.2 min.", "r²SCAN relaxation in a fixed cell, 7 runs (cell with vacuum): from 3.2 min (32 atoms, 36 k-points, 6 steps) to 15 min (48 atoms, 36 k-points, 7 steps) on 16 vCPUs, summing to 70 min.", "r²SCAN single point, 11 runs: from 34 s (16 atoms, 1,134 k-points) to 11 min (64 atoms, 45 k-points, cell with vacuum) on 16 vCPUs, summing to 31 min.", "r²SCAN single point, 3 runs (8 atoms): from 39 s (2,016 k-points) to 1.7 min (2,160 k-points) on 4 vCPUs, summing to 3.8 min.", "Together these used 28 vCPU-hours.", "These runs were for 7 cuts of its faces together."]}}